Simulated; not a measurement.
{"formula": "SrAu2ZnGe", "space_group": "Imm2", "property": "Bader charges", "method": {"name": "r²SCAN, with Bader's analysis of the density", "program": "our DFT code", "known_error": "In our tests on over 100 crystals, our DFT code's and VASP's mean charges of an element differed by 0.01 e in the median, and by about 0.3 e at most, in perchlorates, where our DFT code's match a calculation with all the electrons."}, "notes": ["Sites are numbered by element in the order of the structure's list, and are given only where an element's atoms differ by 0.05 e or more.", "A Bader charge is not an oxidation state: in a salt it's usually smaller, and in an alloy it also counts how the atoms share the space.", "Our own script averages the atoms' charges, and gives any maximum of the density on a bond between two like atoms of a non-metal or metalloid to those atoms.", "Electrons between the atoms, as in an electride, count as an atom's unless the density has a maximum there.", "The values leave out spin–orbit coupling."], "values": {"mean_charges_e": {"Sr": 1.47, "Au": -0.77, "Zn": 0.24, "Ge": -0.17}, "charges_of_unlike_sites_e": {"Au1": -0.86, "Au2": -0.67}, "mean_basin_volumes_Å3": {"Sr": 18.9, "Au": 25.8, "Zn": 16.5, "Ge": 20.4}}, "structure": {"cell": {"a": 4.444, "b": 4.506, "c": 10.737}, "sites": [["Sr", "2a", 0, 0, 0], ["Au", "2a", 0, 0, 0.3932], ["Au", "2b", 0, 0.5, 0.7338], ["Zn", "2b", 0, 0.5, 0.2546], ["Ge", "2a", 0, 0, 0.629]], "relaxed_in": "r²SCAN", "starting_structure": "a calculated one from the Alexandria database"}, "ground_state": {"method": "r²SCAN", "program": "our DFT code", "energy_above_hull_meV_per_atom": 46, "magnetic_order": "none"}, "run_times": {"this_property": ["Our DFT code, r²SCAN single point with Bader charges (5 atoms, 864 k-points): 32 s on 4 vCPUs (AMD EPYC)."]}}